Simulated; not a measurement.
{"formula": "Ba3Zn6Si4TeO20", "space_group": "C2/m", "property": "orbital make-up of the electronic states", "method": {"name": "r²SCAN, with Löwdin's projections of the states", "program": "our DFT code", "known_error": "In our tests on 61 crystals, our DFT code and VASP agreed within 0.05 eV on a centre and 1 point on a share nine times in ten, but another choice of orbitals often changes a share by 10 to 60% of itself, and typically moves a centre by 0.1 eV, or by 0.3 for an early metal's d and 0.7 for a metal's p."}, "notes": ["Our DFT code projects the states on free atoms' orbitals, made orthogonal by Löwdin's method, and our own script averages over energy, so counts and shares are approximate.", "A shell's centre is the mean energy of the middle 80% of its filled states, over all its element's atoms, and its marks are the means around their 10% and 90% points. Its count includes its share of the bonds, so a formally empty shell has one too.", "What a shell has below the lowest energy that is counted, as in the 2s bands of N, O and F, is left out, so its count can be short.", "In our tests against measurement (in arXiv:1505.05245 and arXiv:2007.11150), r²SCAN put the d states of Zn and Cd 1.6 to 3.2 eV too high.", "Energies are from the valence-band top, and states are counted down to −12 eV, or −17 for Ba 5p, Zn 3d and Te 5s. A shell may have gaps between its marks, so its centre is a mean and needn't be a level. Weight in a distant band can pull a mark far out, and the centre too.", "The shares of the highest filled and the lowest empty state are means over any states that are degenerate with them. Those within 0.3 eV can differ, since a flatter band nearby can outweigh that state.", "The empty d shell of Ba is projected on for the shares, and not for the counts.", "The d shell of Ba is wide enough to take in part of the neighbours' states, so its weight in the filled states can be too high.", "These states are calculated without spin–orbit coupling, which would split Ba 5p and Te 5p.", "The remaining notes are on the crystal's structure and ground state.", "The gap in r²SCAN is typically 20 to 30% too narrow, by our tests."], "caution": "Some of these results are doubtful; see the notes after them.", "structure": {"cell": {"a": 15.968, "b": 11.499, "c": 5.139, "beta": 107.24}, "sites": [["Ba", "2a", 0, 0, 0], ["Ba", "4i", 0.2873, 0, 0.2514], ["Zn", "4h", 0, 0.3444, 0.5], ["Zn", "8j", 0.1435, 0.2798, 0.1717], ["Si", "8j", 0.1498, 0.131, 0.6575], ["Te", "2b", 0, 0.5, 0], ["O", "4i", 0.1101, 0, 0.5346], ["O", "4i", 0.4298, 0, 0.633], ["O", "8j", 0.0707, 0.3818, 0.8931], ["O", "8j", 0.09, 0.2258, 0.4488], ["O", "8j", 0.141, 0.1362, 0.9639], ["O", "8j", 0.2493, 0.3657, 0.3406]], "relaxed_in": "r²SCAN", "starting_structure": "a calculated one from the Materials Project"}, "values": {"filled_shells": {"Ba 5p": {"electrons_per_atom": 5.9, "centre_eV": -10.94, "lower_mark_eV": -11.3, "upper_mark_eV": -9.9}, "Zn 3d": {"electrons_per_atom": 9.9, "centre_eV": -4.23, "lower_mark_eV": -5.5, "upper_mark_eV": -2.0}, "Si 3p": {"electrons_per_atom": 0.9, "centre_eV": -4.61, "lower_mark_eV": -6.8, "upper_mark_eV": -2.1}, "Te 5s": {"electrons_per_atom": 0.7, "centre_eV": -9.24, "lower_mark_eV": -10.7, "upper_mark_eV": -8.1}, "Te 5p": {"electrons_per_atom": 1.2, "centre_eV": -5.36, "lower_mark_eV": -6.3, "upper_mark_eV": -2.9}, "O 2p": {"electrons_per_atom": 5.3, "centre_eV": -2.94, "lower_mark_eV": -6.1, "upper_mark_eV": -0.8}}, "shares_within_0.3_eV_of_the_valence_band_top_percent": {"O 2p": 80, "Zn 3d": 17, "Ba 5d": 1, "the rest": 2}, "shares_within_0.3_eV_of_the_conduction_band_bottom_percent": {"O 2p": 17, "Te 5s": 9, "Ba 5d": 2, "the rest": 71}, "shares_of_the_highest_filled_state_percent": {"O 2p": 80, "Zn 3d": 17, "the rest": 2}, "shares_of_the_lowest_empty_state_percent": {"O 2p": 13, "Te 5s": 8, "Ba 5d": 2, "the rest": 77}}, "ground_state": {"method": "r²SCAN", "program": "our DFT code", "energy_above_hull_meV_per_atom": 0, "magnetic_order": "none"}, "notes_on_the_results": {"notes": ["The highest energy at which Ba 5p holds most of the states is −10.64 eV, and the next band begins 1.45 eV above that.", "The rest of the states lies in shells that aren't named, such as most elements' outer s, or in no orbital, as between the atoms. At the conduction-band bottom it is so large that the named shells are a poor description. Most metals' empty p shells aren't projected on, so their neighbours' counts and shares take in part of that weight."]}, "run_times": {"this_property": ["Our DFT code, r²SCAN single point with density of states, 2 runs (34 atoms, 45 k-points, 432-point k-mesh for the density of states): 75 s each on 16 vCPUs (AMD EPYC).", "Of these, the runs added for the analysis of the shells (methods run: r²SCAN) used 20 vCPU-minutes.", "Of these, the runs added for the analysis of the band edges (methods run: r²SCAN) used 20 vCPU-minutes.", "A calculation may also rest on runs that weren't added for it."]}}